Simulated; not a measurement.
{"what": "The passage of one Rh atom through monolayer 1T-PtS₂ with no defect.", "series": ["Metals through monolayer 1T-PtS₂ with no defect (the metal changes)", "Rh through openings in monolayer 1T-PtS₂ (the opening changes)", "Rh through sheets with no defect (the sheet changes)"], "method": "Plane-wave PAW DFT in our DFT code, with a smooth cutoff about 570 eV, Gaussian smearing of 0.01 eV, a dipole correction and a search for lower electronic states at each minimum and top. Structures, and every value that names no other method, are from r²SCAN+rVV10 on Γ alone, at its own lattice constant. The values of HSE06+rVV10, rev-vdW-DF2, RPBE are single points at those structures, and not their own minima or saddles. HSE06's rVV10 has our DFT code's own fitted damping. RPBE has no dispersion. Each value under energies includes the change that r²SCAN+rVV10 gave on a Γ-centred 3×3 k-mesh. The periodic cell is neutral, with one guest, and the sheet free-standing, with no substrate, metal film or field. Energies are static, with no zero-point or thermal terms, and with collinear spin and no spin–orbit coupling.", "search": "The learned potential PET-MAD-S 1.6 proposed the structures: it dropped the atom on up to ten spots of each face (or of one, where they're alike) and put it at 16 random places in the sheet, all within 2.4 Å of the cell's middle, and relaxed 1 way through, of which 1 had its minima relaxed in DFT. The minima and tops given here were then relaxed in r²SCAN+rVV10, with every atom free and the cell fixed, the tops by a climbing elastic band. The atom was also dropped on any of the usual sites that those lacked in r²SCAN+rVV10 itself. The path is the lowest over all those hops, which may be joined through copies by symmetry. Hops that looked far lower than the highest weren't climbed. No search was made for a path on which one of the sheet's atoms goes on in the guest's place, so a lower route may exist. The landings and the path were chosen on the coarser k-mesh. In choosing the deepest minimum, one more within 0.15 eV of the lowest was also compared on the finer one.", "lab_check": "The barriers are unchecked, as we found no measured one for a metal's passage through a known opening. Against related measurements, mostly on supported sheets or bulk crystals, r²SCAN+rVV10 missed two of our marks. Taking a top under the free atom's energy plus 0.3 eV as passable, it gave 4 of 5 reported outcomes (3 of them inferred with DFT's help), but not the only one that was blocked, Au at bilayer silica. For K on graphene it gave a binding 46% (0.46 eV) stronger, and a height just over 7% lower, than those on graphite, against marks of 25% and 7%. It met our marks on 6 bond lengths in graphene's holes (1.2% off on average; 4 are EXAFS fits of N-doped carbon powders) and on adatoms' sites and magnetism (5 of 6 right, but not Co's site).", "known_errors": "The search can miss a lower path or minimum. A second one, with other random starts and twice the effort, moved 5 of 58 random cases' barriers by over 0.1 eV: one down by 0.4 eV (53%), and four up by 8 to 14%. Another learned potential led DFT to a barrier over 0.1 eV lower in 2 of 27 (by 4 to 5%), and to such a deeper minimum in 1 of 28 (by 7% of its binding). Cells about twice as large moved 10 barriers by 0.05 eV on average (1.5% of their mean, but 45% of the smallest), and their binding energies by up to 7%, though the cases that depend most on the k-mesh weren't among them. In 4 cases VASP, on the same structures, differed by up to 0.02 eV in the barrier (at most 8%) and up to 0.13 eV in the binding energy (29% of that one).", "definitions": "A minimum counts if the guest has pulled none of the sheet's atoms from its place, or else only where no other was found. A landing is the lowest such one that an atom dropped from that side relaxed into, which can lie within the sheet, or at which the proposed paths stopped at over 1.8 Å from the middle on that side, if the way from there has the same top. A barrier is the path's top over that landing, so it leaves out the energy to get away again afterwards. The binding energy is the free atom's and the empty sheet's, less that of the deepest minimum that counts, which needn't lie on the path. A height is over the sheet's middle plane, as that lies about the atom. The solid metal is fcc Rh.", "doubts": ["Some of these results are doubtful; see the notes after them."], "empty_sheet": {"cell": "Pt16S32", "unstrained_lattice_constant_A": 3.524, "faces_are_alike": true, "widest_straight_channel_radius_to_the_nuclei_A": 1.16, "cell_moment_muB": {"r²SCAN+rVV10": 0.0, "HSE06+rVV10": 0.0, "rev-vdW-DF2": 0.0, "RPBE": 0.0}, "highest_filled_and_lowest_empty_level_from_the_upper_vacuum_eV": {"r²SCAN+rVV10": [-6.82, -4.58], "HSE06+rVV10": [-7.11, -4.36]}}, "free_atom_moment_muB": {"r²SCAN+rVV10": 3.0, "HSE06+rVV10": 3.0, "rev-vdW-DF2": 3.0, "RPBE": 3.0}, "outcome": "A trap lies on the path, out of which the atom has to climb about 2.3 eV in r²SCAN+rVV10, more than the barrier from above. In its deepest minimum the guest has taken the site of one Pt, which it has pushed 2.0 Å away. That minimum still counts, as that atom keeps at least half of its bonds.", "energies": {"barrier_from_above_eV": {"r²SCAN+rVV10": 2.35, "HSE06+rVV10": 2.67, "rev-vdW-DF2": 2.09, "RPBE": 2.34}, "binding_energy_eV": {"r²SCAN+rVV10": 3.07, "HSE06+rVV10": 2.28, "rev-vdW-DF2": 3.58, "RPBE": 2.61}, "top_over_the_free_atom_eV": {"r²SCAN+rVV10": -0.65, "HSE06+rVV10": 0.17, "rev-vdW-DF2": -1.28, "RPBE": -0.14}, "top_over_the_deepest_minimum_eV": {"r²SCAN+rVV10": 2.41, "HSE06+rVV10": 2.45, "rev-vdW-DF2": 2.3, "RPBE": 2.47}, "deepest_minimum_over_the_solid_metal_eV": {"r²SCAN+rVV10": 2.72}, "top_over_the_solid_metal_eV": {"r²SCAN+rVV10": 5.13}}, "agreement": {"barrier_from_above": "The 4 functionals span 0.58 eV (25% of r²SCAN+rVV10's value), and agree on the sign.", "binding_energy": "The 4 functionals span 1.30 eV (42% of r²SCAN+rVV10's value), and agree on the sign.", "top_over_the_free_atom": "The 4 functionals span 1.45 eV (223% of r²SCAN+rVV10's value), and differ in sign."}, "landing_from_above": {"height_A": 2.61, "nearest_neighbours_A": {"S": [2.32, 2.32, 2.34], "Pt": [2.72]}, "guest_hirshfeld_moment_muB": 0.81, "guest_bader_charge_e": 0.35, "largest_move_of_a_sheet_atom_A": 0.23, "cell_moment_muB": {"r²SCAN+rVV10": 1.0, "HSE06+rVV10": 1.0, "rev-vdW-DF2": 1.0, "RPBE": 1.0}, "highest_filled_and_lowest_empty_level_from_the_upper_vacuum_eV": {"r²SCAN+rVV10": [-5.12, -4.87], "HSE06+rVV10": [-5.33, -4.46]}}, "deepest_minimum": {"height_A": 0.46, "nearest_neighbours_A": {"S": [2.24, 2.27, 2.32, 2.46], "Pt": [2.5]}, "guest_hirshfeld_moment_muB": 0.05, "guest_bader_charge_e": 0.56, "sheet_bonds_opened": ["Pt–S from 2.39 to 4.44 Å", "Pt–S from 2.39 to 3.74 Å", "Pt–S from 2.39 to 3.47 Å"], "largest_move_of_a_sheet_atom_A": 1.96, "cell_moment_muB": {"r²SCAN+rVV10": 1.0, "HSE06+rVV10": 1.0, "rev-vdW-DF2": 1.0, "RPBE": 1.0}, "highest_filled_and_lowest_empty_level_from_the_upper_vacuum_eV": {"r²SCAN+rVV10": [-5.9, -5.45], "HSE06+rVV10": [-6.25, -5.25]}}, "top_of_the_path": {"height_A": -0.21, "nearest_neighbours_A": {"S": [2.21, 2.24, 2.25], "Pt": [2.58, 2.62, 2.74]}, "guest_hirshfeld_moment_muB": 0.31, "guest_bader_charge_e": 0.43, "sheet_bonds_opened": ["Pt–S from 2.39 to 4.33 Å", "Pt–S from 2.39 to 3.62 Å", "Pt–S from 2.39 to 3.22 Å", "Pt–S from 2.39 to 3.70 Å"], "sheet_bonds_made": ["Pt–Pt from 3.52 to 2.75 Å", "Pt–Pt from 3.52 to 2.56 Å"], "largest_move_of_a_sheet_atom_A": 1.48, "cell_moment_muB": {"r²SCAN+rVV10": 1.0, "HSE06+rVV10": 1.0, "rev-vdW-DF2": 1.0, "RPBE": 1.0}, "highest_filled_and_lowest_empty_level_from_the_upper_vacuum_eV": {"r²SCAN+rVV10": [-5.78, -5.55], "HSE06+rVV10": [-6.13, -5.37]}, "energy_of_bending_the_sheet_alone_eV": 5.75}, "path": {"about": "From above to below, in r²SCAN+rVV10, without the finer mesh. Energies count from the landing from above, and the images' include the smearing's entropy.", "steps": [{"minimum_eV": 0.0, "height_A": 2.61, "nearest_neighbours_A": {"S": [2.32, 2.32, 2.34], "Pt": [2.72]}}, {"hop": "not climbed, as it looked far lower than the highest"}, {"minimum_eV": -0.22, "height_A": 1.61, "nearest_neighbours_A": {"S": [2.24, 2.24, 2.27], "Pt": [2.62]}}, {"hop": "climbed", "top_eV": 2.02, "images_height_A": [1.61, 0.44, 0.53, -0.21, -0.95, -1.54, -1.55, -1.19, -1.61], "images_eV": [-0.22, -0.32, 0.33, 2.02, 1.33, 0.48, 0.18, 0.63, -0.22], "images_cell_moment_muB": [1.0, 1.0, 1.0, 1.0, 1.0, 1.0, 1.0, 3.0, 1.0], "its_dips_relaxed": [{"minimum_eV": -0.33, "height_A": 0.46, "nearest_neighbours_A": {"S": [2.24, 2.27, 2.32, 2.46], "Pt": [2.5]}}, {"minimum_eV": -0.37, "height_A": -1.72, "nearest_neighbours_A": {"S": [2.08, 2.6, 2.6], "Pt": [2.58, 2.58]}}]}, {"minimum_eV": -0.22, "height_A": -1.61, "nearest_neighbours_A": {"S": [2.24, 2.24, 2.27], "Pt": [2.62]}}, {"hop": "not climbed, as it looked far lower than the highest"}, {"minimum_eV": 0.0, "height_A": -2.61, "nearest_neighbours_A": {"S": [2.32, 2.32, 2.34], "Pt": [2.72]}}]}, "structures": {"about": "Cartesian positions in Å, from r²SCAN+rVV10, of the guest and of 24 of the sheet's atoms about its way.", "cell": [[14.094, 0.0, 0.0], [-7.047, 12.206, 0.0], [0.0, 0.0, 16.0]], "empty": ["Pt -0.88 1.53 0.00", "S 0.88 0.51 1.25", "S -0.88 -0.51 -1.25", "Pt -2.64 4.58 0.00", "S -0.88 3.56 1.25", "S -2.64 2.54 -1.25", "Pt 0.88 -1.53 0.00", "S 2.64 -2.54 1.25", "S 0.88 -3.56 -1.25", "Pt 2.64 1.53 0.00", "S 4.40 0.51 1.25", "S 2.64 -0.51 -1.25", "Pt 0.88 4.58 0.00", "S 2.64 3.56 1.25", "S 0.88 2.54 -1.25", "Pt 4.40 -1.53 0.00", "S 4.40 2.54 -1.25", "Pt -4.40 1.53 0.00", "S -2.64 0.51 1.25", "S -4.40 -0.51 -1.25", "Pt -0.88 -4.58 0.00", "Pt -2.64 -1.53 0.00", "S -0.88 -2.54 1.25", "S -2.64 -3.56 -1.25"], "landing_from_above": ["Rh -0.87 1.53 2.49", "Pt -0.88 1.53 -0.23", "S 0.81 0.52 1.26", "S -0.87 -0.59 -1.33", "Pt -2.65 4.57 0.00", "S -0.90 3.49 1.26", "S -2.71 2.59 -1.33", "Pt 0.87 -1.53 0.00", "S 2.64 -2.54 1.26", "S 0.88 -3.58 -1.25", "Pt 2.64 1.54 0.00", "S 4.39 0.51 1.27", "S 2.63 -0.50 -1.23", "Pt 0.89 4.57 0.00", "S 2.64 3.56 1.26", "S 0.94 2.57 -1.31", "Pt 4.40 -1.52 0.02", "S 4.41 2.54 -1.24", "Pt -4.40 1.55 0.01", "S -2.58 0.55 1.24", "S -4.39 -0.50 -1.22", "Pt -0.88 -4.58 0.00", "Pt -2.62 -1.53 0.01", "S -0.87 -2.55 1.26", "S -2.65 -3.56 -1.23"], "deepest_minimum": ["Rh -0.56 1.36 0.46", "Pt -1.38 1.43 -1.90", "S 1.09 0.41 1.64", "S -0.79 -0.78 -1.47", "Pt -2.65 4.58 -0.05", "S -0.92 3.46 1.21", "S -3.05 2.88 -1.68", "Pt 0.91 -1.48 0.15", "S 2.67 -2.53 1.39", "S 0.92 -3.52 -1.13", "Pt 2.65 1.48 0.18", "S 4.47 0.52 1.37", "S 2.67 -0.51 -1.09", "Pt 0.84 4.54 0.02", "S 2.61 3.57 1.32", "S 0.83 2.46 -1.25", "Pt 4.44 -1.52 0.12", "S 4.38 2.52 -1.16", "Pt -4.36 1.57 -0.08", "S -2.59 0.53 1.23", "S -4.36 -0.50 -1.28", "Pt -0.87 -4.56 0.06", "Pt -2.60 -1.50 -0.02", "S -0.90 -2.52 1.31", "S -2.63 -3.58 -1.22"], "top_of_the_path": ["Rh 0.22 1.00 -0.28", "Pt -2.19 1.87 -0.59", "S 1.23 0.33 1.57", "S -1.39 -0.16 -1.33", "Pt -2.61 4.57 -0.26", "S -0.83 3.36 0.86", "S -2.53 3.29 -2.29", "Pt 1.07 -1.55 0.20", "S 2.77 -2.71 1.43", "S 0.92 -3.48 -1.16", "Pt 2.78 1.51 0.02", "S 4.45 0.47 1.39", "S 2.77 -0.59 -1.13", "Pt 0.95 4.53 -0.19", "S 2.67 3.58 1.19", "S 1.24 2.57 -1.52", "Pt 4.47 -1.61 0.17", "S 4.50 2.54 -1.24", "Pt -4.60 1.43 0.16", "S -2.79 0.53 1.36", "S -4.54 -0.57 -1.09", "Pt -0.85 -4.53 0.04", "Pt -2.69 -1.50 0.10", "S -0.85 -2.48 1.30", "S -2.63 -3.51 -1.17"]}, "notes_on_the_results": {"doubts": ["The finer k-mesh moved r²SCAN+rVV10's barrier from 2.02 to 2.35 eV, so it probably depends on the cell's size too."]}, "run_times": ["relaxation with r²SCAN+rVV10 in our DFT code (3 atoms): 8 s on 8 vCPUs (AMD EPYC).", "starting structures, relaxed by the learned potential PET-MAD-S 1.6 (48 atoms): 29 s on 4 vCPUs (AMD EPYC).", "r²SCAN+rVV10 relaxations in our DFT code, with searches for lower electronic states, 9 runs (48 to 49 atoms): 41 to 460 s each on 16 vCPUs (AMD EPYC, Intel Xeon).", "a search for resting places and paths, by the learned potential PET-MAD-S 1.6 (49 atoms): 459 s on 8 vCPUs (AMD EPYC).", "r²SCAN+rVV10 climbing elastic band in our DFT code, with a search for lower electronic states at its top (49 atoms): 3,609 s on 16 vCPUs (AMD EPYC).", "single points in our DFT code, with searches for lower electronic states, by r²SCAN+rVV10, rev-vdW-DF2, RPBE, 6 runs (1 to 49 atoms): 63 to 645 s each on 16 vCPUs (AMD EPYC, Intel Xeon 6975P-C).", "HSE06+rVV10 single point in our DFT code, started from r²SCAN+rVV10's, with searches for lower electronic states, 4 runs (1 to 49 atoms): 21 to 72 s each on one H200.", "single points in our DFT code, with searches for lower electronic states, by r²SCAN+rVV10 (48 atoms): 291 s on 16 vCPUs (AMD EPYC).", "HSE06+rVV10 single point in our DFT code, started from r²SCAN+rVV10's, with searches for lower electronic states (48 atoms): 26 s on one H100.", "r²SCAN+rVV10 relaxation of the solid metal in our DFT code (1 atoms): 12 s on 8 vCPUs (AMD EPYC)."]}